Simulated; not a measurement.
{"conductor": "Ru (hcp)", "boundary": "(10-11)[1-210] symmetric tilt boundary", "disorientation_deg": 58, "guest": "Mg", "series": ["The resistance that guests add to the (10-11)[1-210] symmetric tilt boundary of Ru (hcp)", "The resistance that Mg adds to conductors' grain boundaries"], "method": "Landauer transmission at zero bias between two semi-infinite perfect crystals, from plane-wave PAW DFT in our DFT code, in r²SCAN, PBEsol and LAK (the meta-GGA of Lebeda, Aschebrock and Kümmel), all on one structure. The junction's potential comes from a slab of 46 atoms, with about 15 Å or more of each crystal, k-points that span 38 Å or more, a Gaussian smearing of 0.1 eV and no search for lower electronic states. Each crystal's potential comes from a bulk run of its own. The plane waves fade out smoothly around 450 eV in r²SCAN, 360 eV in PBEsol and 570 eV in LAK. The conductance per area, G, is averaged over the electrons' energies at 300 K, with the atoms at rest, and is summed over 1,563 inequivalent k-points in r²SCAN, which the program refined. With G₁ and G₂ the perfect crystals' ballistic conductances, the specific resistance is 1/G − (1/G₁ + 1/G₂)/2, a formula that takes the arriving electrons' directions to be randomised. 1 fΩ m² is 10⁻¹⁵ Ω m². Those sizes and methods are of the cell with 7.6 guests per nm². The clean boundary has the same cutoffs, in its own repeat.", "structure_found_by": "The clean boundary is flat, ordered and at 0 K. 1,969 trials on interatomic potentials, ranked by the learned potential PET-MAD, proposed its forms. r²SCAN relaxed the best in a periodic bicrystal, whose boundaries are about 14 Å apart, and this is the lowest that ended soundly, or the simplest that ties with it. It was then set between two perfect crystals at r²SCAN's lattice, which were held at the offset of that bicrystal's grains, and r²SCAN relaxed the 19 Å between them again, in a slab with about 7 Å or more of each. At 1.52 guests per nm², a learned potential proposed the guest's sites, r²SCAN relaxed 4 of them, and the lowest sound one was taken. Each denser cell starts from that site in a smaller repeat, with no new search, so it needn't be the lowest form at its coverage, and whether it would form wasn't calculated. Every cell was relaxed as a bicrystal with guests at one of its two boundaries, whose grains could part and slide, and then between perfect crystals as the clean one was. The guests are an ordered array, and not a random one. The dilute guest had no moment over 0.1 μB, so no cell has spin.", "tests": "On 15 ordered grain boundaries in 11 conductors, 25 Å of each crystal in the slab changed the resistance by at most 0.5%. Relaxing a region about 10 Å thicker around each of those boundaries changed its resistance by at most 2%. As a second code, SIESTA with TBtrans repeated 200 of our smaller ordered boundaries in PBEsol, on the same structures and by the same formula. Of those, 95 had a guest, and 183 were drawn at random. It gave no result on 2 more. Our DFT code's whole resistance differed from SIESTA's by a median 1.3%, and by at most 20%. In seven null tests, in which the guest was the host's own atom in a shaken supercell, the resistance came within 1.5% of the clean boundary's, and our margin for a real change is twice that. Without the refined run, what the guests add in the main method moved by a median 0.2% of the clean boundary's resistance, and by at most 3%, in 51 cells of 19 cases. A null test at copper's coherent twin was then 3.6% off, so without that run the margin is 7% at a boundary that reflects under a tenth.", "lab_check": "We found no usable measurement of what a known amount of an impurity adds to a boundary's resistance. On elemental metals' clean boundaries this method missed its lab check, as in earlier studies, since real polycrystals resisted up to several times as much.", "the_dilute_site": {"about": "In r²SCAN, PBEsol and RPBE, on r²SCAN's structures, scaled to each method's lattice, at a fixed length and at 0 K. A negative energy favours the boundary over the guest's lowest site in the bulk. In 20 tests, twice the area moved such an energy by about 0.04 eV on average (3 to 6% of the mean size), and by 0.2 eV at most. The lab check above isn't of these energies.", "sort": "in place of Ru", "distance_from_the_boundary's_plane_A": 0.0}, "by_coverage": [{"guests_per_nm2": 1.52, "guests'_spacing_along_their_rows_and_between_those_A": [8.3, 7.9], "doubts": ["Some of these results are doubtful; see the notes after them."], "results": {"r²SCAN": {"specific_resistance_fOhm_m2": 0.486, "conductance_per_fOhm_m2": 0.9078, "perfect_crystal's_ballistic_conductance_per_fOhm_m2": 1.62, "percent_of_channels_reflected": 44.1, "program's_estimate_of_the_k_sum's_error_in_the_conductance_percent": 0.9}, "PBEsol": {"specific_resistance_fOhm_m2": 0.487, "conductance_per_fOhm_m2": 0.9043, "perfect_crystal's_ballistic_conductance_per_fOhm_m2": 1.62, "percent_of_channels_reflected": 44.1, "program's_estimate_of_the_k_sum's_error_in_the_conductance_percent": 0.9}, "LAK": {"specific_resistance_fOhm_m2": 0.49, "conductance_per_fOhm_m2": 0.906, "perfect_crystal's_ballistic_conductance_per_fOhm_m2": 1.63, "percent_of_channels_reflected": 44.4, "program's_estimate_of_the_k_sum's_error_in_the_conductance_percent": 0.9}}, "clean_boundary's_specific_resistance_fOhm_m2": {"r²SCAN": 0.284, "PBEsol": 0.284, "LAK": 0.288}, "added_resistance_fOhm_m2": {"r²SCAN": 0.202, "PBEsol": 0.204, "LAK": 0.202}, "added_as_percent_of_the_clean": {"r²SCAN": 71, "PBEsol": 72, "LAK": 70}, "agreement": "All 3 methods with a value have it raise the resistance, by 70% to 72%.", "in_r²SCAN": {"guest's_neighbours_within_1.25_times_its_shortest_bonds_A": {"Ru": [2.65, 2.65, 2.66, 2.75, 2.75, 2.79, 2.79, 2.79, 2.79, 2.92, 2.92, 2.92, 2.92]}, "widening_over_the_clean_boundary_A": 0.03, "grains'_slide_from_the_start_A": 0.0, "largest_change_in_a_distance_under_3.5_A_from_the_start_A": 0.01, "guest's_Bader_charge_e": 1.6}, "notes_on_the_results": {"doubts": ["In r²SCAN and PBEsol and LAK this cell or the clean one lacks the second, refined self-consistent run, so their difference is less sure."]}}, {"guests_per_nm2": 2.53, "guests'_spacing_along_their_rows_and_between_those_A": [6.3, 6.2], "doubts": ["Some of these results are doubtful; see the notes after them."], "results": {"r²SCAN": {"specific_resistance_fOhm_m2": 0.586, "conductance_per_fOhm_m2": 0.832, "perfect_crystal's_ballistic_conductance_per_fOhm_m2": 1.62, "percent_of_channels_reflected": 48.7, "program's_estimate_of_the_k_sum's_error_in_the_conductance_percent": 0.8}, "PBEsol": {"specific_resistance_fOhm_m2": 0.59, "conductance_per_fOhm_m2": 0.8267, "perfect_crystal's_ballistic_conductance_per_fOhm_m2": 1.61, "percent_of_channels_reflected": 48.8, "program's_estimate_of_the_k_sum's_error_in_the_conductance_percent": 0.7}, "LAK": {"specific_resistance_fOhm_m2": 0.59, "conductance_per_fOhm_m2": 0.8302, "perfect_crystal's_ballistic_conductance_per_fOhm_m2": 1.63, "percent_of_channels_reflected": 49.0, "program's_estimate_of_the_k_sum's_error_in_the_conductance_percent": 0.8}}, "clean_boundary's_specific_resistance_fOhm_m2": {"r²SCAN": 0.284, "PBEsol": 0.284, "LAK": 0.288}, "added_resistance_fOhm_m2": {"r²SCAN": 0.301, "PBEsol": 0.306, "LAK": 0.302}, "added_as_percent_of_the_clean": {"r²SCAN": 106, "PBEsol": 108, "LAK": 105}, "agreement": "All 3 methods with a value have it raise the resistance, by 105% to 108%.", "in_r²SCAN": {"guest's_neighbours_within_1.25_times_its_shortest_bonds_A": {"Ru": [2.63, 2.63, 2.64, 2.75, 2.75, 2.8, 2.8, 2.8, 2.8, 2.91, 2.91, 2.91, 2.91]}, "widening_over_the_clean_boundary_A": 0.05, "grains'_slide_from_the_start_A": 0.0, "largest_change_in_a_distance_under_3.5_A_from_the_start_A": 0.14, "guest's_Bader_charge_e": 1.6}, "notes_on_the_results": {"doubts": ["In r²SCAN and PBEsol and LAK this cell or the clean one lacks the second, refined self-consistent run, so their difference is less sure."]}}, {"guests_per_nm2": 7.6, "guests'_spacing_along_their_rows_and_between_those_A": [2.7, 4.9], "doubts": ["Some of these results are doubtful; see the notes after them."], "results": {"r²SCAN": {"specific_resistance_fOhm_m2": 1.05, "conductance_per_fOhm_m2": 0.5996, "perfect_crystal's_ballistic_conductance_per_fOhm_m2": 1.62, "percent_of_channels_reflected": 63.1, "program's_estimate_of_the_k_sum's_error_in_the_conductance_percent": 0.7}, "PBEsol": {"specific_resistance_fOhm_m2": 1.04, "conductance_per_fOhm_m2": 0.6035, "perfect_crystal's_ballistic_conductance_per_fOhm_m2": 1.62, "percent_of_channels_reflected": 62.7, "program's_estimate_of_the_k_sum's_error_in_the_conductance_percent": 0.7}, "LAK": {"specific_resistance_fOhm_m2": 1.08, "conductance_per_fOhm_m2": 0.5887, "perfect_crystal's_ballistic_conductance_per_fOhm_m2": 1.63, "percent_of_channels_reflected": 63.8, "program's_estimate_of_the_k_sum's_error_in_the_conductance_percent": 0.7}}, "clean_boundary's_specific_resistance_fOhm_m2": {"r²SCAN": 0.284, "PBEsol": 0.284, "LAK": 0.288}, "added_resistance_fOhm_m2": {"r²SCAN": 0.768, "PBEsol": 0.755, "LAK": 0.797}, "added_as_percent_of_the_clean": {"r²SCAN": 270, "PBEsol": 266, "LAK": 277}, "agreement": "All 3 methods with a value have it raise the resistance, by 266% to 277%.", "in_r²SCAN": {"guest's_neighbours_within_1.25_times_its_shortest_bonds_A": {"Ru": [2.58, 2.65, 2.65, 2.9, 2.9, 2.9, 2.9, 2.95, 2.95, 2.95, 2.95], "Mg": [2.7, 2.7]}, "widening_over_the_clean_boundary_A": 0.19, "grains'_slide_from_the_start_A": 0.01, "largest_change_in_a_distance_under_3.5_A_from_the_start_A": 0.14, "guest's_Bader_charge_e": 1.58}, "notes_on_the_results": {"doubts": ["In r²SCAN and PBEsol and LAK this cell or the clean one lacks the second, refined self-consistent run, so their difference is less sure."]}}], "the_boundary": {"about": "In r²SCAN, for the clean boundary in the periodic bicrystal. A bond joins atoms within 3.24 Å. An atom is disturbed if its neighbours lie, as a root mean square, over a tenth of the shortest bond from their places in either grain.", "lattice_constants_A": [2.704, 2.704, 4.262], "energy_J_m2": 0.591, "excess_volume_A3_per_A2": 0.06, "repeat's_area_A2": 13.2, "the_boundary's_plane_is": "a mirror", "disturbed_atoms_per_nm2": 15.2, "net_bonds_missing_per_nm2": 0.0, "shortest_distances_A": {"bicrystal": {"Ru–Ru": 2.53}, "bulk": {"Ru–Ru": 2.64}}}, "structure_at_7.6_guests_per_nm2": {"guest's_place_among_the_atoms_between_counted_from_0": 9, "repeat_in_the_plane_A": [[2.7041, 0.0, 0.0], [-1.352, 4.8633, 0.0]], "lower_crystal": {"fills_the_heights_below_A": 5.165, "vectors_A": [[-2.7041, 0.0, 0.0], [-1.3521, -4.8633, 0.0], [1.352, 1.1277, 2.0524]], "atoms_A": [["Ru", -2.031, 5.625, 6.363], ["Ru", -0.679, 4.133, 8.073]]}, "atoms_between_A": [["Ru", 0.673, 3.007, 6.019], ["Ru", 2.025, 0.764, 6.363], ["Ru", -0.679, 4.143, 8.072], ["Ru", 0.673, 1.894, 8.416], ["Ru", 2.025, 0.399, 10.146], ["Ru", -0.679, 3.006, 10.45], ["Ru", 0.673, 1.519, 12.161], ["Ru", 0.673, 4.169, 12.501], ["Ru", 0.673, 0.223, 14.529], ["Mg", -0.679, 2.507, 14.529], ["Ru", 0.673, 4.17, 16.557], ["Ru", 0.673, 1.519, 16.897], ["Ru", -0.679, 3.006, 18.608], ["Ru", 2.025, 0.399, 18.912], ["Ru", 0.673, 1.894, 20.642], ["Ru", -0.679, 4.143, 20.986], ["Ru", 2.025, 0.764, 22.695], ["Ru", 0.673, 3.007, 23.039]], "upper_crystal": {"fills_the_heights_above_A": 23.893, "vectors_A": [[2.7041, 0.0, 0.0], [1.3521, 4.8633, 0.0], [-1.352, -1.1277, 2.0524]], "atoms_A": [["Ru", -0.679, 4.133, 20.985], ["Ru", -2.031, 5.625, 22.696]]}}, "run_times": ["r²SCAN relaxation between two leads, in our DFT code, 2 runs (30 atoms): 27 to 99 s each on 16 vCPUs (AMD EPYC, Intel Xeon).", "r²SCAN relaxation of a bicrystal and its third vector, in our DFT code, 2 runs (84 to 140 atoms): 161 to 165 s each on 32 vCPUs (AMD EPYC, Intel Xeon).", "r²SCAN relaxation of a bicrystal and its third vector, in our DFT code, 2 runs (84 to 140 atoms): 11 to 19 s each on one H200.", "r²SCAN relaxation between two leads, in our DFT code, 2 runs (90 to 150 atoms): 163 to 423 s each on 32 vCPUs (Intel Xeon).", "r²SCAN transmission in our DFT code, 2 runs (138 to 230 atoms): 106 to 263 s each on one H100.", "PBEsol transmission in our DFT code (230 atoms): 204 s on one H100.", "LAK transmission in our DFT code (230 atoms): 304 s on one H100.", "r²SCAN transmission in our DFT code, 2 runs (46 atoms): 617 to 1,757 s each on 16 vCPUs (Intel Xeon).", "PBEsol transmission in our DFT code, 2 runs (46 atoms): 540 to 646 s each on 16 vCPUs (AMD EPYC, Intel Xeon).", "LAK transmission in our DFT code, 2 runs (46 atoms): 641 to 2,084 s each on 16 vCPUs (Intel Xeon).", "PBEsol transmission in our DFT code (138 atoms): 2,327 s on 32 vCPUs (AMD EPYC 9755).", "LAK transmission in our DFT code (138 atoms): 3,830 s on 32 vCPUs (AMD EPYC 9755).", "r²SCAN relaxation of a bicrystal and its third vector, in our DFT code, 2 runs (28 atoms): 25 to 40 s each on 16 vCPUs (AMD EPYC)."]}